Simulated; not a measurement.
{"formula": "Na2BeB2O5", "space_group": "C2/c", "property": "band gap", "method": {"name": "HSE06, without phonons or spin–orbit coupling, but for the values that name the coupling", "program": "dft"}, "notes": ["HSE06's band edges were sought on its k-mesh, at points where the ground state's bands lie at or near their edges, and where its own levels pointed to a narrower gap. So a place that symmetry doesn't fix is usually taken from those bands, and is only rough.", "Coordinates of k are in the reciprocal axes of the conventional cell."], "structure": {"cell": {"a": 5.782, "b": 8.143, "c": 8.868, "beta": 100.28}, "sites": [["Na", "8f", 0.0148, 0.1948, 0.0749], ["Be", "4e", 0, 0.7904, 0.25], ["B", "8f", 0.1652, 0.4928, 0.6768], ["O", "4e", 0, 0.4267, 0.25], ["O", "8f", 0.1559, 0.3277, 0.6588], ["O", "8f", 0.1697, 0.0888, 0.8722]], "relaxed_in": "r²SCAN", "starting_structure": "a measured one from the Crystallography Open Database"}, "values": {"band_gap_eV": 6.76, "gap_type": "indirect", "valence_top_at": "near k = (0.16, 0, 0.43)", "conduction_bottom_at": "Γ", "least_direct_gap_eV": 6.81, "least_direct_gap_at": "Γ", "band_gap_with_spin_orbit_eV": 6.76}, "ground_state": {"method": "r²SCAN", "program": "dft", "energy_above_hull_meV_per_atom": 0, "band_gap_eV": 5.62, "magnetic_order": "none"}, "notes_on_the_results": {"notes": ["Spin–orbit coupling doesn't change the gap in r²SCAN on this structure, and so is taken not to change HSE06's."], "on_the_method": {"known_error": "In our tests on 19 crystals other than halides to which it gave over 6 eV, HSE06 missed the measured gap, mostly an edge of absorption, by 0.65 eV on average, and was usually too narrow."}}, "run_times": {"this_property": ["HSE06 single point with band energies (20 atoms, 30 k-points, bands at 6 k-points): 15 s on 16 vCPUs (AMD EPYC).", "r²SCAN+SOC single point with band energies (20 atoms, 42 k-points, with a search for the band edges over many further k-points): 21 s on 16 vCPUs (AMD EPYC).", "Together these used 9.6 vCPU-minutes.", "Of these, the runs added for a study of the band edges with spin–orbit coupling (methods run: r²SCAN+SOC) used 5.6 vCPU-minutes.", "A calculation may also rest on runs that weren't added for it."]}}